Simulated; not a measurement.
{"formula": "Ac3CmZr4O14", "space_group": "R-3m", "property": "electric field gradients and quadrupole couplings", "method": {"name": "r²SCAN", "program": "dft", "known_error": "In our tests on 74 crystals, none a known magnet or with a U, 83 quadrupole couplings lay typically 10% from the measured ones, but small ones can be far off, and in four salts with nearly degenerate d orbitals Fe's Mössbauer splittings were mostly 1.6 to 3 times too large."}, "notes": ["The gradients are for atoms at rest. Vzz is the tensor's principal value of largest size. A coupling is the size of eQVzz/h, for the isotope's tabulated quadrupole moment Q (Stone, IAEA, INDC(NDS)-0833, 2021). A site's number counts its element's sites in the structure's order.", "Spin–orbit coupling is left out, which can move the gradients at and beside Cm. In our tests it moved some heavy elements' by next to nothing, and Bi's in Bi₂Se₃ by over half.", "We haven't compared a gradient at Ac with measurement, so the known error doesn't cover it.", "The gradients are those of the magnetic state, whose order, uneven filling of the orbitals or slight distortion can give a site a gradient or an asymmetry that the structure's symmetry forbids. Where it makes a site's atoms differ, the largest is given. An NQR line leaves out the hyperfine field of that order, which would split it.", "The remaining notes are on the crystal's structure and ground state.", "Nearly all the compounds of Cm from which the hull is built are copies of like elements' compounds, so a missing competing phase is likelier than usual.", "The gap in r²SCAN is typically 20 to 30% too narrow, by our tests.", "With spin–orbit coupling a gap in r²SCAN is usually too narrow, so it needn't be nearer the real one than the gap without.", "r²SCAN can choose the wrong magnetic order, or give one to a crystal that really has none."], "caution": "Some of these results are doubtful; see the notes after them.", "structure": {"cell": {"a": 7.728, "c": 18.924}, "sites": [["Ac", "9d", 0.5, 0, 0.5], ["Cm", "3a", 0, 0, 0], ["Zr", "3b", 0, 0, 0.5], ["Zr", "9e", 0.5, 0, 0], ["O", "6c", 0, 0, 0.1191], ["O", "18h", 0.1358, 0.8642, 0.4429], ["O", "18h", 0.1371, 0.8629, 0.6921]], "relaxed_in": "r²SCAN", "starting_structure": "a guess, made by putting other elements into another crystal's structure, with its cell estimated from like compounds, by learned potentials and a fit to DFT's volumes"}, "values": {"sites": {"Ac": {"Vzz_1e21_V_per_m2": -30.8, "asymmetry": 0.14}, "Cm": {"Vzz_1e21_V_per_m2": null}, "Zr1": {"Vzz_1e21_V_per_m2": 9.34, "asymmetry": 0.0, "isotope": "91Zr", "quadrupole_coupling_size_MHz": 39.8, "highest_NQR_line_MHz": 11.9}, "Zr2": {"Vzz_1e21_V_per_m2": 9.55, "asymmetry": 0.16, "isotope": "91Zr", "quadrupole_coupling_size_MHz": 40.6, "highest_NQR_line_MHz": 12.1}, "O1": {"Vzz_1e21_V_per_m2": 0.78, "asymmetry": 0.0, "Vzz_axis": "along c (towards a neighbouring Cm)", "isotope": "17O", "quadrupole_coupling_size_MHz": 0.48, "highest_NQR_line_MHz": 0.144}, "O2": {"Vzz_1e21_V_per_m2": 1.54, "asymmetry": 0.45, "Vzz_axis": "at 64° to its shortest bond (to Zr)", "isotope": "17O", "quadrupole_coupling_size_MHz": 0.954, "highest_NQR_line_MHz": 0.276}, "O3": {"Vzz_1e21_V_per_m2": 1.81, "asymmetry": 0.87, "Vzz_axis": "at 68° to its shortest bond (to Zr)", "isotope": "17O", "quadrupole_coupling_size_MHz": 1.12, "highest_NQR_line_MHz": 0.303}}}, "ground_state": {"method": "r²SCAN", "program": "dft", "energy_above_hull_meV_per_atom": 2, "magnetic_order": "ferromagnetic", "kind_of_order_is_decided_in_this_method": false}, "notes_on_the_results": {"notes": ["In 10²¹ V/m², Vzz comes out as −73.1 (asymmetry 0.00) at Cm. That isn't given as a value, since the f shell may be partly filled, and this calculation can't be relied on for which of its orbitals are filled.", "By Löwdin's projections, O1's p orbital along the axis of Vzz holds 1.61 electrons, and the two across it 1.62 each on average; O2's p orbital along the axis of Vzz holds 1.65 electrons, and the two across it 1.66 each on average; O3's p orbital along the axis of Vzz holds 1.65 electrons, and the two across it 1.67 each on average. These counts move charge from anions to cations, so they compare only between sites with like neighbours, and to about 0.03 electron. In our tests an imbalance of under 0.2 electron followed the gradient poorly.", "Where the asymmetry is near 1, Vzz's sign and axis say little.", "The remaining notes are on the crystal's structure and ground state.", "The magnetic order is undecided, since the lowest states are too close to rank with confidence. The spins lie 7.7 Å or more apart and hardly couple, so they would be paramagnetic at all but the lowest temperatures.", "The gap depends on the order: in r²SCAN and on the same k-points, another state, with opposed spins and no net moment, has a gap that is 0.06 eV wider."]}, "run_times": {"this_property": ["r²SCAN single point with electric field gradients (22 atoms, 128 k-points, spin-polarised): 36 s on 16 vCPUs (Intel Xeon).", "r²SCAN single point (22 atoms, 128 k-points, spin-polarised): 32 s on 16 vCPUs (Intel Xeon).", "Together these used 18 vCPU-minutes."]}}